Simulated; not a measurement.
{"formula": "YOF", "space_group": "Fddd", "property": "band gap under pressure", "method": {"name": "r²SCAN, from cells of slightly less and more volume with the shape and atoms relaxed, at 0 K", "program": "dft", "known_error": "In our tests of r²SCAN on nine mostly stiff crystals without moments, the gap's dE/d ln V was on average 1.0 eV from the measured one and its dE/dP 7 meV per GPa, though a soft crystal's error per GPa can be many times that."}, "notes": ["The remaining notes are on the crystal's structure and ground state.", "The gap in r²SCAN is typically 20 to 30% too narrow, by our tests."], "structure": {"origin_choice": 2, "cell": {"a": 7.367, "b": 8.742, "c": 10.716}, "sites": [["Y", "16f", 0.125, 0.4248, 0.125], ["O", "16g", 0.125, 0.125, 0.4919], ["F", "16c", 0, 0, 0]], "relaxed_in": "r²SCAN", "starting_structure": "a calculated one from the Open Quantum Materials Database"}, "values": {"gap_slope_with_pressure_meV_per_GPa": 24.7, "gap_slope_with_log_volume_eV": -3.29, "least_direct_gap_slope_with_log_volume_eV": -3.54, "hydrostatic_bulk_modulus_GPa": 133}, "ground_state": {"method": "r²SCAN", "program": "dft", "energy_above_hull_meV_per_atom": 64, "band_gap_eV": 5.57, "magnetic_order": "none"}, "notes_on_the_results": {"notes": ["With 2% less and more volume (steps of 0.02 in ln V), and the shape and atoms relaxed, the pressure changes by +2.77 and −2.55 GPa, which is a bulk modulus of 133 GPa. Each 1% of volume changes a by 0.50%, b by 0.21% and c by 0.29%.", "The r²SCAN gap changes by +65 meV when squeezed and by −66 meV when stretched, so dE/d ln V is −3.29 eV and dE/dP is 24.7 meV per GPa.", "The least direct gap changes by +70 meV when squeezed and by −72 meV when stretched, so its dE/d ln V is −3.54 eV and its dE/dP is 26.6 meV per GPa.", "The remaining notes are on the crystal's structure and ground state.", "The crystal lies 64 meV per atom above another structure of this formula, a measured one (COD 2106385) in space group R-3m."]}, "run_times": {"this_property": ["r²SCAN relaxation in a fixed cell, 6 runs (12 atoms, 245 k-points): from 6 s (1 step) to 11 s (4 steps) on 16 vCPUs (AMD EPYC), summing to 50 s.", "r²SCAN single point with band energies, 3 runs (12 atoms, 4×4×4 k-mesh, bands at 52 k-points): 11 to 13 s each on 4 vCPUs (AMD EPYC), summing to 35 s.", "Together these used 16 vCPU-minutes."]}}